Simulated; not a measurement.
{"formula": "Sr3Fe2VO9", "space_group": "P-3m1", "property": "lattice thermal conductivity", "of": {"temperature_K": 300}, "method": {"name": "harmonic phonons by finite displacements in r²SCAN+U", "program": "Our DFT code for the forces and phonopy 4.13 for the interpolation, with our own scripts for the force constants and sums", "known_error": "In our tests of r²SCAN, 11 of 136 crystals with a measured structure had an imaginary mode, and in 7 crystals whose lowest mode was at 20i to 73i cm⁻¹, VASP's lay within 9 cm⁻¹ of it."}, "notes": ["The electrons are smeared by 0.15 eV, which weakens any anomaly that comes from the Fermi surface.", "The modes are counted in a larger cell than the crystal's primitive one, and each wave holds several of the crystal's own. So Γ, the zone's boundary and a wave that doubles the cell are here the larger cell's, and no frequency counts as the crystal's value at one of those.", "r²SCAN can invent an imaginary mode in a magnetic metal: in our test it gave a stable ferromagnet (hcp Co) a large one, in two programs.", "The k-points can move a metal's low modes far: in our tests a denser mesh raised one by half in one metal, and made a large imaginary one real in another.", "The remaining notes are on the crystal's structure and ground state.", "r²SCAN+U can choose the wrong magnetic order, or give one to a crystal that really has none."], "caution": "Some of these results are doubtful; see the notes after them.", "structure": {"cell": {"a": 5.469, "c": 6.717}, "sites": [["Sr", "1a", 0, 0, 0], ["Sr", "2d", "1/3", "2/3", 0.3312], ["Fe", "2d", "1/3", "2/3", 0.8363], ["V", "1b", 0, 0, 0.5], ["O", "3e", 0.5, 0, 0], ["O", "6i", 0.1624, 0.8376, 0.6606]], "relaxed_in": "r²SCAN+U (U = 2.5 eV on Fe and 1 eV on V)", "starting_structure": "a calculated one from the Alexandria database"}, "values": {"conductivity_W_per_m_K": null}, "ground_state": {"method": "r²SCAN+U", "program": "our DFT code", "energy_above_hull_meV_per_atom": 53, "magnetic_order": "antiferromagnetic"}, "notes_on_the_results": {"notes": ["No conductivity was calculated, since the Boltzmann equation needs every phonon to be real.", "The imaginary modes weren't calculated again with more k-points, although too few can make one where the bands are steep.", "There are imaginary modes at 3 of the 6 wavevectors that were calculated. The lowest calculated mode is 72i cm⁻¹ at Γ. It has 70% of its kinetic energy on O, 10% on V and 10% on Sr, and moves the atoms mostly perpendicular to c. O moves furthest. So the crystal, as calculated, would distort at 0 K, unless zero-point motion prevents it. Heat can make such a structure stable, which harmonic phonons can't show.", "The remaining notes are on the crystal's structure and ground state.", "In its magnetic order, a distortion strains the crystal by up to 0.8% and shifts atoms by up to 0.06 Å, which is averaged out in the structure that is given.", "The crystal comes out as a metal with its U, which suits insulators: a U favours moments, and an order of charges or orbitals that would open a gap can be missed."]}, "run_times": {"this_property": ["Our DFT code, r²SCAN+U single point, 238 runs (spin-polarised): from 2.4 min (60 atoms, 64 k-points) to 13 min (120 atoms, 32 k-points) on 16 vCPUs, summing to 23 h.", "phonopy, phonon spectrum and thermal properties from given force constants (30 atoms): 5 s on 4 vCPUs (AMD EPYC).", "phonopy, phonon density of states from given force constants (30 atoms): 2 s on 4 vCPUs (AMD EPYC).", "Together these used 368 vCPU-hours."]}}